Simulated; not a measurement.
{"formula": "Rb3NaU3S8", "space_group": "R-3m", "property": "band gap", "method": {"name": "HSE06, without phonons or spin–orbit coupling", "program": "dft", "known_error": "We have no test on such magnets, and in our tests on four magnetic dioxides of actinides HSE06 missed the measured gap by 0.3 eV on average."}, "notes": ["The least direct gap is taken within one spin.", "Spin–orbit coupling, which is left out, splits a partly filled f shell, and may change this gap markedly.", "Coordinates of k are in the reciprocal axes of the conventional cell.", "The remaining notes are on the crystal's structure and ground state.", "A partly filled 5f shell has several states in r²SCAN, and a calculation can end in one that is up to 0.1 eV per atom above the lowest, with another gap and another ranking of the magnetic orders.", "The ground state's moments on uranium are the spins alone, without the orbital moments that spin–orbit coupling brings. The real moments on uranium, and their order, may be quite different, or they may vanish.", "r²SCAN puts the filled 5f levels of uranium too high and the empty ones too low, so the real gap may be much wider than r²SCAN's.", "r²SCAN+rVV10 can choose the wrong magnetic order, or give one to a crystal that really has none."], "caution": "Some of these results are doubtful; see the notes after them.", "structure": {"cell": {"a": 8.135, "c": 22.718}, "sites": [["Rb", "9d", 0.5, 0, 0.5], ["Na", "3a", 0, 0, 0], ["U", "9e", 0.5, 0, 0], ["S", "6c", 0, 0, 0.2682], ["S", "18h", 0.1558, 0.8442, 0.6034]], "relaxed_in": "r²SCAN+rVV10", "starting_structure": "a calculated one from the Alexandria database"}, "values": {"band_gap_eV": 2.37, "gap_type": "indirect", "valence_top_at": "Γ", "conduction_bottom_at": "zone-boundary point k = (0.5, 0, 0.5)", "least_direct_gap_eV": 2.5, "least_direct_gap_at": "Γ", "band_gap_with_spin_orbit_eV": null}, "ground_state": {"method": "r²SCAN+rVV10", "program": "dft", "energy_above_hull_meV_per_atom": 27, "band_gap_eV": 0.52, "band_gap_with_spin_orbit_eV": 0.43, "magnetic_order": "ferromagnetic", "kind_of_order_is_decided_in_this_method": false}, "notes_on_the_results": {"notes": ["Both edges belong to the majority spin.", "HSE06's state is the lower of two that were found with the d or f orbitals filled differently, by 2 meV per atom.", "HSE06 with spin–orbit coupling isn't set up here for magnets. The change that the coupling makes in r²SCAN+rVV10 would leave a gap of 2.28 eV, but what it does to this partly filled shell there needn't hold in HSE06.", "The remaining notes are on the crystal's structure and ground state.", "The magnetic order is undecided, since the lowest states are too close to rank with confidence."]}, "run_times": {"this_property": ["HSE06 single point with band energies, 2 runs (15 atoms, 16 k-points, bands at 4 k-points, spin-polarised): 4.0 to 4.9 min each on 16 vCPUs (Intel Xeon).", "PBEsol+U single point, 2 runs (15 atoms, 9 k-points, spin-polarised): 24 to 39 s each on 4 vCPUs (Intel Xeon).", "PBEsol+U search for the lowest filling of the orbitals (15 atoms, 9 k-points, spin-polarised, light settings): 6.0 min on 4 vCPUs (Intel Xeon).", "Together these used 2.8 vCPU-hours."]}}